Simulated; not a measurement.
{"material": "amorphous B₀.₆Sm₀.₄O₁.₅ on monolayer WSe₂", "family": "amorphous insulators on monolayer channels", "design": {"channel": "WSe2", "host": "B", "guest": "Sm", "share": 0.4, "nitrogen": 0}, "what": "one periodic stack of amorphous B₀.₆Sm₀.₄O₁.₅ and monolayer WSe₂, with two interfaces", "formula": "Sm22W12B32H8O85Se24", "method": "A stack is periodic, with one perfect trigonal prismatic sheet of 12 formula units between the two faces of a film of the insulator. The film was melted and quenched alone by the learned potential PET-MAD, with every mass set to 25 u, and four hydrogens on each face, which extra anions balance (two H₂O in an oxide). Restraints kept it within 21 Å, the anions apart, and each hydrogen on an anion near its face. That potential, with D3's dispersion, laid the sheet on the film and set the stack's height. Then r²SCAN+rVV10 relaxed its atoms for up to about eight steps at Γ, and r²SCAN at one other k-point lined up the sheet and the film's middle by the potentials at their atoms. The insulator's edges are medians over 6 cells of the glass alone, which PET-MAD quenched and r²SCAN relaxed. They are from PBE0 with 1/ε∞ of exact exchange, in one snapshot of PET-MAD's zero-point and 300 K vibrations. The sheet is cut from the 2H crystal, as r²SCAN+rVV10 relaxes that. Its edges are the free sheet's in HSE06, each moved as spin–orbit coupling moves r²SCAN's. The code is our DFT code, but for the crystal, the spin–orbit shifts and the glass's ε∞, which are VASP's.", "check_against_measurements": {"summary": "This method failed its check, against 20 barriers for holes by photoemission on MoS₂ and WS₂ of one or more layers. A change of insulator was 1.31 eV off (root mean square), where 0.5 was allowed and predicting no change gives 1.28. The values were 1.0 eV off, and the worst, one each of TiO₂ and ZnO, 2.5 eV. Three changes of channel on silica were 0.95 eV off, against 0.57. Six conduction edges by internal photoemission were from 0.4 eV too low to 1.4 eV too high. These figures are from before hydrogen was tethered to the anions in the melt. The channel's gap, which the barrier for electrons subtracts, is unchecked, as are the density, the permittivity and the bonds.", "properties": {}}, "known_limit": "Where our DFT code holds a lanthanide's 4f shell in the core, it uses pslibrary's PAW files with an added f projector. That projector was set by agreement with VASP, so a repeat in VASP isn't wholly independent.", "caveats": ["The barriers rest on the dipoles of the film's faces, which the potential and the assumed amount of hydrogen set, and the standard errors leave that out. The potential feels no long-range field, and nothing keeps a film unpolarised. So a stack's barriers are for the film's middle, between faces whose own can differ by 2 eV. An insulator that is grown on a sheet may meet it quite differently, and its screening of the sheet's gap isn't included.", "A stack has a gap if r²SCAN gives it over 0.3 eV at its one k-point. The others are averaged in, and the mean is unsound if they are the majority.", "The learned potential treated Sm as Y. DFT has Sm with its 4f shell in the core, so the edges leave out any 4f levels.", "By our own rule, a cell is partly crystallised if its cations' strongest Bragg peak is over half a perfect crystal's. Glassy ones have 0.15 to 0.4 of it, and some lie between.", "The hybrid's gaps of these glasses can miss those of real films by about 2 eV either way. Silica's is 9.9 eV against a measured 8.9 (Afanas'ev and Stesmans, 2000).", "The quick quench leaves defects in some films, such as molecules of water, or silicon with under four anions."], "this_stack": {"electron_barrier_ev": 2.572, "hole_barrier_ev": 2.909, "r2scan_gap_at_one_k_point_ev": 2.238}, "mean_of_all_stacks": {"electron_barrier_ev": 2.225, "hole_barrier_ev": 3.255, "percent_with_a_gap": 100.0}, "partly_crystallised": false, "strongest_bragg_peak_of_the_cations": 0.172, "closest_pair_across_without_hydrogen": {"atoms": "Se–O", "angstrom": 2.87}, "hydrogens_on_no_anion": 0, "oxygens_with_two_or_more_hydrogens": 2, "quench_ps": 15.6, "structure_from_learned_potential": {"lattice_angstrom": [[11.424, 0.0, 0.0], [-5.712, 9.894, 0.0], [0.0, 0.0, 24.835]], "sites_fractional": [["W", 0.157, 0.661, 0.0632], ["Se", 0.8248, 0.3289, 0.9953], ["Se", 0.8236, 0.3276, 0.1275], ["W", 0.324, 0.9949, 0.0628], ["Se", 0.9918, 0.6643, 0.9965], ["Se", 0.9906, 0.6616, 0.1301], ["W", 0.1567, 0.1613, 0.0632], ["Se", 0.8243, 0.8282, 0.9965], ["Se", 0.8238, 0.8294, 0.1305], ["W", 0.3222, 0.4937, 0.0639], ["Se", 0.991, 0.1611, 0.9956], ["Se", 0.9897, 0.1618, 0.13], ["W", 0.4906, 0.8278, 0.0634], ["Se", 0.1583, 0.4956, 0.9958], ["Se", 0.1557, 0.4944, 0.1305], ["W", 0.4896, 0.3272, 0.0624], ["Se", 0.1579, 0.9951, 0.9966], ["Se", 0.1582, 0.9955, 0.1305], ["W", 0.6575, 0.6623, 0.0634], ["Se", 0.3228, 0.3281, 0.9962], ["Se", 0.3238, 0.3272, 0.1303], ["W", 0.8239, 0.9951, 0.0628], ["Se", 0.4885, 0.6592, 0.9974], ["Se", 0.4905, 0.6616, 0.1305], ["W", 0.6556, 0.1599, 0.0618], ["Se", 0.3239, 0.8273, 0.9961], ["Se", 0.3238, 0.8283, 0.1301], ["W", 0.8252, 0.497, 0.0619], ["Se", 0.4893, 0.1609, 0.9949], ["Se", 0.4909, 0.1609, 0.1288], ["W", 0.9909, 0.8292, 0.0637], ["Se", 0.6568, 0.4956, 0.9956], ["Se", 0.6578, 0.494, 0.1291], ["W", 0.9926, 0.3287, 0.0624], ["Se", 0.6562, 0.9928, 0.9957], ["Se", 0.6573, 0.9959, 0.1295], ["B", 0.0745, 0.5371, 0.2664], ["Sm", 0.0794, 0.6123, 0.7096], ["O", 0.5198, 0.4835, 0.6742], ["O", 0.2403, 0.2661, 0.7652], ["O", 0.0022, 0.7021, 0.4588], ["O", 0.8945, 0.7144, 0.2896], ["B", 0.4037, 0.3818, 0.5272], ["O", 0.5727, 0.739, 0.4341], ["O", 0.7283, 0.2716, 0.4336], ["O", 0.5204, 0.0336, 0.6513], ["B", 0.2068, 0.4317, 0.5316], ["O", 0.458, 0.7236, 0.7893], ["O", 0.0029, 0.4956, 0.4503], ["O", 0.482, 0.7704, 0.5644], ["Sm", 0.6302, 0.6195, 0.8266], ["O", 0.843, 0.7958, 0.6803], ["Sm", 0.1399, 0.2981, 0.6905], ["Sm", 0.9922, 0.8079, 0.5322], ["B", 0.3176, 0.6411, 0.7993], ["O", 0.9816, 0.1005, 0.7206], ["O", 0.0475, 0.4196, 0.662], ["Sm", 0.4533, 0.6201, 0.7114], ["B", 0.7191, 0.8964, 0.313], ["Sm", 0.4161, 0.0756, 0.7229], ["Sm", 0.8566, 0.9992, 0.6513], ["O", 0.2651, 0.8496, 0.6996], ["O", 0.1903, 0.6443, 0.6312], ["B", 0.1846, 0.4735, 0.3402], ["O", 0.5895, 0.37, 0.4169], ["B", 0.5117, 0.2698, 0.5733], ["O", 0.9269, 0.9457, 0.4063], ["O", 0.5086, 0.4896, 0.508], ["O", 0.4051, 0.2615, 0.5433], ["O", 0.9515, 0.4783, 0.2442], ["O", 0.1433, 0.4546, 0.5727], ["O", 0.646, 0.2146, 0.7075], ["B", 0.8834, 0.938, 0.456], ["O", 0.2035, 0.8005, 0.3541], ["O", 0.1813, 0.4613, 0.48], ["B", 0.9256, 0.1776, 0.459], ["O", 0.5959, 0.2287, 0.5548], ["O", 0.5339, 0.792, 0.657], ["O", 0.1839, 0.05, 0.4093], ["Sm", 0.0732, 0.1309, 0.3564], ["B", 0.8777, 0.5528, 0.6181], ["Sm", 0.3412, 0.7868, 0.308], ["O", 0.493, 0.987, 0.2848], ["O", 0.4426, 0.9961, 0.8003], ["O", 0.8059, 0.6615, 0.3762], ["O", 0.3181, 0.5858, 0.3452], ["Sm", 0.6619, 0.4129, 0.7094], ["O", 0.1218, 0.0262, 0.5036], ["O", 0.967, 0.6108, 0.7883], ["O", 0.698, 0.0977, 0.5383], ["Sm", 0.0587, 0.7941, 0.8468], ["B", 0.4425, 0.3667, 0.6479], ["O", 0.4596, 0.9912, 0.5342], ["O", 0.9321, 0.8444, 0.772], ["B", 0.178, 0.514, 0.631], ["O", 0.4473, 0.4681, 0.7849], ["Sm", 0.6385, 0.5847, 0.4379], ["O", 0.0453, 0.9686, 0.876], ["O", 0.4584, 0.4827, 0.3733], ["O", 0.6103, 0.764, 0.8816], ["O", 0.6933, 0.7222, 0.7517], ["Sm", 0.0434, 0.8246, 0.3761], ["O", 0.8364, 0.6436, 0.8568], ["Sm", 0.1759, 0.1209, 0.589], ["O", 0.7664, 0.824, 0.2847], ["B", 0.3291, 0.9648, 0.5197], ["Sm", 0.4752, 0.8575, 0.8571], ["Sm", 0.9074, 0.2967, 0.5898], ["Sm", 0.7351, 0.3764, 0.2402], ["Sm", 0.6499, 0.8917, 0.5072], ["O", 0.88, 0.0505, 0.4818], ["O", 0.7653, 0.1398, 0.6491], ["B", 0.7958, 0.6163, 0.325], ["B", 0.7004, 0.3701, 0.4371], ["O", 0.2869, 0.506, 0.6541], ["Sm", 0.3642, 0.8387, 0.6145], ["Sm", 0.4991, 0.3207, 0.3339], ["B", 0.0468, 0.4187, 0.4732], ["O", 0.8203, 0.822, 0.4871], ["O", 0.2748, 0.3611, 0.5375], ["O", 0.5966, 0.8168, 0.342], ["B", 0.347, 0.4846, 0.3653], ["O", 0.6184, 0.9578, 0.4186], ["O", 0.8637, 0.5232, 0.6725], ["O", 0.6281, 0.217, 0.3137], ["O", 0.2397, 0.0241, 0.6604], ["B", 0.9338, 0.5649, 0.4574], ["O", 0.3086, 0.2856, 0.6456], ["B", 0.8273, 0.7872, 0.7369], ["B", 0.8924, 0.8368, 0.2909], ["O", 0.2365, 0.5784, 0.7561], ["O", 0.0508, 0.7948, 0.6746], ["B", 0.3199, 0.9643, 0.8228], ["B", 0.8074, 0.0846, 0.8489], ["O", 0.3176, 0.0214, 0.4736], ["B", 0.5761, 0.7994, 0.6052], ["O", 0.7942, 0.4991, 0.4609], ["B", 0.2071, 0.0373, 0.4614], ["O", 0.0149, 0.2023, 0.2754], ["O", 0.8921, 0.6808, 0.6048], ["O", 0.2794, 0.2047, 0.315], ["O", 0.0809, 0.6242, 0.8902], ["O", 0.0777, 0.4574, 0.3138], ["O", 0.286, 0.648, 0.8515], ["B", 0.5944, 0.8362, 0.3979], ["O", 0.0084, 0.9473, 0.3056], ["B", 0.5868, 0.1135, 0.2718], ["O", 0.2848, 0.891, 0.8694], ["O", 0.5287, 0.3196, 0.6244], ["B", 0.183, 0.8945, 0.6775], ["O", 0.2277, 0.8821, 0.5533], ["O", 0.6859, 0.0452, 0.86], ["O", 0.656, 0.1629, 0.2256], ["Sm", 0.7281, 0.1436, 0.3729], ["B", 0.6477, 0.1293, 0.6683], ["B", 0.9446, 0.7995, 0.644], ["O", 0.7103, 0.4903, 0.3082], ["O", 0.7076, 0.8567, 0.5895], ["O", 0.7206, 0.4899, 0.7893], ["O", 0.0257, 0.1787, 0.6121], ["B", 0.8437, 0.5769, 0.8108], ["O", 0.4513, 0.2755, 0.7492], ["O", 0.785, 0.0311, 0.3148], ["B", 0.3799, 0.3352, 0.7678], ["O", 0.5174, 0.3365, 0.2432], ["O", 0.2269, 0.9854, 0.7948], ["O", 0.9585, 0.2862, 0.4941], ["O", 0.2079, 0.3768, 0.3657], ["Sm", 0.0661, 0.0647, 0.7919], ["O", 0.8793, 0.4718, 0.5798], ["O", 0.9398, 0.1988, 0.4056], ["O", 0.1911, 0.6452, 0.2525], ["B", 0.5879, 0.1082, 0.5411], ["O", 0.992, 0.9174, 0.6086], ["O", 0.9292, 0.1231, 0.8392], ["H", 0.2596, 0.161, 0.2804], ["H", 0.0181, 0.2887, 0.2765], ["H", 0.4461, 0.3055, 0.2171], ["H", 0.9174, 0.1325, 0.2779], ["H", 0.6731, 0.8043, 0.911], ["H", 0.981, 0.9752, 0.8987], ["H", 0.1682, 0.6264, 0.8722], ["H", 0.005, 0.5361, 0.8832]]}, "structure_after_r2scan": {"lattice_angstrom": [[11.424, 0.0, 0.0], [-5.712, 9.894, 0.0], [0.0, 0.0, 24.835]], "sites_fractional": [["W", 0.1407, 0.6344, 0.0635], ["Se", 0.8086, 0.3028, 0.995], ["Se", 0.8098, 0.3033, 0.1283], ["W", 0.3083, 0.9687, 0.0631], ["Se", 0.9761, 0.6378, 0.9959], ["Se", 0.9749, 0.6357, 0.1309], ["W", 0.1408, 0.1341, 0.0631], ["Se", 0.8084, 0.8018, 0.9968], ["Se", 0.8083, 0.8031, 0.131], ["W", 0.3069, 0.4686, 0.0639], ["Se", 0.9745, 0.1345, 0.9956], ["Se", 0.9745, 0.1356, 0.13], ["W", 0.4746, 0.8012, 0.0642], ["Se", 0.1424, 0.4699, 0.9954], ["Se", 0.14, 0.4681, 0.1311], ["W", 0.4739, 0.3007, 0.0628], ["Se", 0.1425, 0.9683, 0.9961], ["Se", 0.1423, 0.969, 0.131], ["W", 0.6409, 0.636, 0.0637], ["Se", 0.307, 0.302, 0.996], ["Se", 0.3069, 0.3008, 0.1303], ["W", 0.8072, 0.9688, 0.0634], ["Se", 0.4733, 0.6339, 0.9968], ["Se", 0.474, 0.6348, 0.1316], ["W", 0.6404, 0.1361, 0.0628], ["Se", 0.3085, 0.801, 0.9963], ["Se", 0.3074, 0.8018, 0.1309], ["W", 0.8097, 0.4708, 0.0621], ["Se", 0.4738, 0.1348, 0.9951], ["Se", 0.4739, 0.1345, 0.13], ["W", 0.9756, 0.8027, 0.0638], ["Se", 0.6406, 0.4696, 0.9957], ["Se", 0.642, 0.4683, 0.1296], ["W", 0.9764, 0.303, 0.0624], ["Se", 0.639, 0.9681, 0.9967], ["Se", 0.6413, 0.9707, 0.1309], ["B", 0.073, 0.5277, 0.2719], ["Sm", 0.0821, 0.6171, 0.7092], ["O", 0.5295, 0.4976, 0.6748], ["O", 0.2448, 0.278, 0.7674], ["O", 0.005, 0.6915, 0.4524], ["O", 0.8565, 0.6742, 0.2766], ["B", 0.423, 0.3933, 0.5286], ["O", 0.5762, 0.7299, 0.4309], ["O", 0.7189, 0.2478, 0.4386], ["O", 0.5339, 0.0626, 0.656], ["B", 0.2225, 0.4397, 0.5304], ["O", 0.4773, 0.7411, 0.7963], ["O", 0.0106, 0.4881, 0.4462], ["O", 0.4859, 0.785, 0.5678], ["Sm", 0.6219, 0.6273, 0.8365], ["O", 0.8513, 0.8171, 0.6834], ["Sm", 0.1511, 0.3077, 0.6878], ["Sm", 0.9984, 0.792, 0.5319], ["B", 0.335, 0.6579, 0.8039], ["O", 0.9814, 0.111, 0.722], ["O", 0.0633, 0.4367, 0.6589], ["Sm", 0.4662, 0.64, 0.7121], ["B", 0.7234, 0.8815, 0.3113], ["Sm", 0.4209, 0.0972, 0.7274], ["Sm", 0.8538, 0.0148, 0.6493], ["O", 0.2597, 0.856, 0.7056], ["O", 0.2034, 0.6616, 0.6296], ["B", 0.179, 0.475, 0.3474], ["O", 0.5762, 0.3438, 0.4228], ["B", 0.5372, 0.2885, 0.5748], ["O", 0.947, 0.9519, 0.4076], ["O", 0.5278, 0.5046, 0.5114], ["O", 0.4297, 0.2746, 0.5435], ["O", 0.9512, 0.4545, 0.2482], ["O", 0.1635, 0.4739, 0.5699], ["O", 0.6587, 0.2417, 0.7143], ["B", 0.9008, 0.9428, 0.4571], ["O", 0.2381, 0.8286, 0.3499], ["O", 0.1915, 0.4588, 0.4778], ["B", 0.9292, 0.1777, 0.4593], ["O", 0.6285, 0.2515, 0.5579], ["O", 0.557, 0.8254, 0.6594], ["O", 0.2141, 0.0852, 0.4011], ["Sm", 0.0462, 0.1211, 0.3455], ["B", 0.8846, 0.573, 0.6109], ["Sm", 0.3615, 0.7845, 0.3046], ["O", 0.5356, 0.9944, 0.2881], ["O", 0.4465, 0.0134, 0.8064], ["O", 0.8224, 0.6811, 0.3703], ["O", 0.3156, 0.5813, 0.3532], ["Sm", 0.686, 0.4522, 0.7188], ["O", 0.1281, 0.0309, 0.494], ["O", 0.9213, 0.5905, 0.7819], ["O", 0.7082, 0.1003, 0.5395], ["Sm", 0.0533, 0.7962, 0.8435], ["B", 0.459, 0.38, 0.648], ["O", 0.4725, 0.0195, 0.5338], ["O", 0.9468, 0.8571, 0.7728], ["B", 0.1959, 0.5334, 0.6277], ["O", 0.4431, 0.4847, 0.787], ["Sm", 0.6434, 0.572, 0.4324], ["O", 0.0239, 0.9606, 0.8803], ["O", 0.4437, 0.462, 0.3766], ["O", 0.6321, 0.7973, 0.8888], ["O", 0.7109, 0.6997, 0.7549], ["Sm", 0.0635, 0.8358, 0.3755], ["O", 0.8326, 0.6473, 0.8612], ["Sm", 0.1836, 0.1255, 0.5837], ["O", 0.7559, 0.8099, 0.2754], ["B", 0.3441, 0.9904, 0.5161], ["Sm", 0.4843, 0.8806, 0.8659], ["Sm", 0.9113, 0.3272, 0.5888], ["Sm", 0.732, 0.3988, 0.2442], ["Sm", 0.6545, 0.8842, 0.505], ["O", 0.8874, 0.0511, 0.4819], ["O", 0.7772, 0.1735, 0.6521], ["B", 0.7834, 0.6077, 0.3244], ["B", 0.6933, 0.3484, 0.4378], ["O", 0.3033, 0.5255, 0.652], ["Sm", 0.3748, 0.8688, 0.6158], ["Sm", 0.4588, 0.2788, 0.3397], ["B", 0.0568, 0.4154, 0.4711], ["O", 0.8348, 0.8247, 0.4869], ["O", 0.2917, 0.3698, 0.5376], ["O", 0.5986, 0.8044, 0.3388], ["B", 0.3367, 0.4719, 0.3684], ["O", 0.6022, 0.9412, 0.4144], ["O", 0.8676, 0.5094, 0.6593], ["O", 0.6256, 0.2222, 0.313], ["O", 0.2438, 0.0262, 0.6587], ["B", 0.9376, 0.5541, 0.4515], ["O", 0.3253, 0.2943, 0.6444], ["B", 0.8405, 0.7927, 0.739], ["B", 0.8755, 0.8073, 0.2824], ["O", 0.2547, 0.6036, 0.7595], ["O", 0.0491, 0.7989, 0.6721], ["B", 0.3223, 0.9803, 0.8284], ["B", 0.8166, 0.1218, 0.8568], ["O", 0.3331, 0.041, 0.4681], ["B", 0.5839, 0.8116, 0.6067], ["O", 0.7976, 0.4856, 0.452], ["B", 0.2228, 0.058, 0.454], ["O", 0.9893, 0.2261, 0.2668], ["O", 0.8732, 0.69, 0.6081], ["O", 0.2483, 0.1889, 0.3001], ["O", 0.0804, 0.6201, 0.8807], ["O", 0.0728, 0.4724, 0.3258], ["O", 0.2992, 0.657, 0.8563], ["B", 0.5911, 0.8243, 0.3949], ["O", 0.993, 0.9118, 0.2993], ["B", 0.5977, 0.1237, 0.2711], ["O", 0.2831, 0.9015, 0.8736], ["O", 0.5505, 0.3399, 0.6253], ["B", 0.1814, 0.8993, 0.6793], ["O", 0.2405, 0.9097, 0.55], ["O", 0.696, 0.0817, 0.8699], ["O", 0.6546, 0.179, 0.2237], ["Sm", 0.7214, 0.1318, 0.3688], ["B", 0.6605, 0.1607, 0.6736], ["B", 0.9427, 0.812, 0.6436], ["O", 0.6853, 0.4775, 0.3217], ["O", 0.7101, 0.8477, 0.5889], ["O", 0.6879, 0.4632, 0.8095], ["O", 0.0341, 0.1926, 0.6099], ["B", 0.8176, 0.5616, 0.8187], ["O", 0.4602, 0.3013, 0.7501], ["O", 0.8065, 0.0127, 0.3216], ["B", 0.384, 0.3532, 0.7696], ["O", 0.5026, 0.3338, 0.2485], ["O", 0.2332, 0.0074, 0.8006], ["O", 0.9689, 0.2874, 0.4948], ["O", 0.1972, 0.3683, 0.3655], ["Sm", 0.0654, 0.0839, 0.7979], ["O", 0.9187, 0.5356, 0.5642], ["O", 0.9365, 0.1984, 0.4061], ["O", 0.1897, 0.6301, 0.254], ["B", 0.6067, 0.1251, 0.541], ["O", 0.9947, 0.9259, 0.6071], ["O", 0.9372, 0.1598, 0.8446], ["H", 0.2416, 0.1946, 0.2617], ["H", 0.9822, 0.3058, 0.2583], ["H", 0.4388, 0.2787, 0.2212], ["H", 0.9021, 0.1496, 0.2577], ["H", 0.7037, 0.8435, 0.9146], ["H", 0.9554, 0.9557, 0.904], ["H", 0.1792, 0.6289, 0.8699], ["H", 0.0111, 0.527, 0.8775]]}, "definitions": "The barrier for holes is the channel's valence edge less the insulator's, and that for electrons is the insulator's conduction edge less the channel's. By our own rule, the glass's valence edge passes over one filled level for every 20 anions, which in oxides usually puts it 0.2 to 0.7 eV under the highest, and with nitrogen can put it further. Its conduction edge passes over up to as many empty levels that are spread over fewer than ten atoms.", "run_times": ["r²SCAN and HSE06 on the channel in our DFT code, 2 runs (3 to 12 atoms): 24 to 45 s each on 16 vCPUs (AMD EPYC, Intel Xeon).", "melt, quench and vibrations of the glass with PET-MAD, 6 runs (115 atoms): 2,542 to 2,805 s each on 4 vCPUs (AMD EPYC).", "r²SCAN relaxation of the glass in our DFT code, 6 runs (115 atoms): 253 to 701 s each on 16 vCPUs (AMD EPYC, Intel Xeon).", "levels of the glass in our DFT code, once with HSE06 and twice with dielectric-dependent PBE0, 6 runs (115 atoms): 222 to 507 s each on 16 vCPUs (AMD EPYC, Intel Xeon).", "melt and quench of the film with PET-MAD, 16 runs (147 atoms): 1,626 to 2,981 s each on 4 vCPUs (AMD EPYC).", "relaxation of the sheet on the film with PET-MAD and D3, 16 runs (183 atoms): 457 to 768 s each on 4 vCPUs (AMD EPYC).", "r²SCAN+rVV10 relaxation of the stack in our DFT code, 16 runs (183 atoms): 88 to 187 s each on 16 vCPUs (AMD EPYC, Intel Xeon)."]}